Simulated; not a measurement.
{"formula": "Na2PmDyTe4", "space_group": "P2/m", "property": "refractive index and optical absorption", "method": {"name": "r²SCAN+rVV10 by independent particles, moved to HSE06's gap, without excitons, local fields, phonons or spin–orbit coupling", "program": "our DFT code", "known_error": "We have no test with 4f electrons held in the core, and in our tests on 54 other crystals with direct gaps over 1.2 eV, it missed the refractive index measured below the gap by 3% on average."}, "notes": ["If p, d or f levels of Te form a band edge, spin–orbit coupling mixes them, which can brighten a weak or forbidden transition, though not one that parity forbids, and can shrink the spread between polarisations. The 4f electrons of Pm and Dy are held in the core, so every transition from or to them is missing, and the real crystal can absorb light below these onsets.", "The onsets share the error of HSE06's gap. In our tests on six semiconductors with 4f electrons in the core, HSE06's gap was narrower than the measured one, mostly an edge of absorption, by 0.35 eV on average and by up to 0.6.", "The remaining notes are on the crystal's structure and ground state.", "Pm and Dy are calculated as trivalent, with their 4f electrons held in the core, so those moments and levels are left out. Their PAW files are pslibrary's, regenerated with an added f projector that was set by agreement with VASP.", "The gap in r²SCAN+rVV10 is typically 20 to 30% too narrow, by our tests.", "With spin–orbit coupling a gap in r²SCAN+rVV10 is usually too narrow, so it needn't be nearer the real one than the gap without.", "The ground state's values with spin–orbit coupling are our DFT code's without it, plus the changes that VASP finds in r²SCAN, since our DFT code can't add it with our PAW files that hold 4f electrons in the core."], "caution": "Some of these results are doubtful; see the notes after them.", "values": {"refractive_index_at_long_wavelengths": 2.64, "electronic_permittivity": 6.98, "refractive_index_at_589_nm": 3.02, "refractive_index_at_589_nm_by_polarisation": {"perpendicular to the ab plane": 2.79, "along b": 3.13, "along a": 3.13}, "birefringence_at_long_wavelengths": 0.18, "birefringence_at_589_nm": 0.34, "abbe_number": null, "onset_of_direct_absorption_at_1_per_μm_eV": 2.73, "onset_above_band_gap_eV": 1.01, "onset_of_direct_absorption_at_10_per_μm_eV": 2.81, "direct_absorption_at_589_nm_per_μm": 0.099, "efficiency_of_an_ideal_solar_cell_0.5_μm_thick_by_direct_absorption_percent": 7.6}, "structure": {"cell": {"a": 7.687, "b": 4.44, "c": 7.859, "beta": 109.03}, "sites": [["Na", "1a", 0, 0, 0], ["Na", "1e", 0.5, 0.5, 0], ["Pm", "1f", 0, 0.5, 0.5], ["Dy", "1g", 0.5, 0, 0.5], ["Te", "2m", 0.2522, 0, 0.7399], ["Te", "2n", 0.2599, 0.5, 0.2633]], "relaxed_in": "r²SCAN+rVV10", "starting_structure": "a calculated one from the Alexandria database"}, "ground_state": {"method": "r²SCAN+rVV10", "program": "our DFT code", "energy_above_hull_meV_per_atom": 2, "magnetic_order_without_4f_moments": "none"}, "notes_on_the_results": {"notes": ["Every transition is moved up by 0.34 eV, which makes the least direct gap 1.72 eV, as in HSE06. That is also its band gap.", "The transition across r²SCAN+rVV10's least direct gap, at Γ, is weak: its Kane energy 2|p|²/m is 0.03 eV, as a mean over polarisations. That is summed over the 2 transitions within about 0.03 eV of the lowest. The first transition at that point whose mean Kane energy is 1 eV or more lies 1.07 eV higher.", "Direct absorption that is under 1 per μm, but can still matter in a thick piece, begins at the least direct gap of 1.72 eV.", "Some polarisation reaches 1 per μm at 2.70 eV, and at 2.78 eV all of them do, a spread of 0.08 eV. The first polarisation lies along b and the last nearly perpendicular to the ab plane, 90° apart.", "Up to 9 eV, the mean ε₂, smoothed by 0.1 eV, has peaks of 15 at 3.1 eV and 11 at 5.2 eV.", "Light of 589 nm lies above the direct gap, so the index there is the real part of a complex one, which we haven't tested and which can change fast with the wavelength. The mean index rises by 0.5161 from 656 to 486 nm, for an Abbe number of 3.9, which doesn't count, since the crystal absorbs at or near those wavelengths.", "Sunlight (AM1.5G) offers 21.9 mA/cm² above the band gap of 1.72 eV, of which a film 500 nm thick on a mirror, with no reflection at its front, absorbs 5.9. With only the radiative loss of a perfect absorber with that gap, a film's efficiency would be 7.6%.", "Spin–orbit coupling, which is left out, narrows the least direct gap by an estimated 0.30 eV, and may move the onsets by as much. The absorption at 589 nm could then be much stronger. A solar cell's efficiency could be far from this one.", "The remaining notes are on the crystal's structure and ground state.", "The ground state's band edges weren't searched for again with spin–orbit coupling, so its gap with that may be too wide."]}, "run_times": {"this_property": ["Our DFT code, HSE06 single point with band energies (8 atoms, 54 k-points, bands at 3 k-points): 4.0 min on 16 vCPUs (Intel Xeon).", "Our DFT code, r²SCAN+rVV10 single point with independent-particle optics (8 atoms, 60 k-points, 30-point k-mesh for the optics, 107 bands, k·p interpolation between the k-points): 92 s on 4 vCPUs (Intel Xeon).", "Our DFT code, r²SCAN+rVV10 single point with independent-particle optics (8 atoms, 60 k-points, 1 k-point for the optics, 24 empty bands): 39 s on 4 vCPUs (Intel Xeon).", "Together these used 73 vCPU-minutes."]}}